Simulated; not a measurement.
{"formula": "LaY2PuO8", "space_group": "Cmmm", "property": "band gap", "method": {"name": "HSE06, without phonons or spin–orbit coupling", "program": "dft", "known_error": "We have no test on such magnets, and in our tests on four magnetic dioxides of actinides HSE06 missed the measured gap by 0.3 eV on average."}, "notes": ["Whether the gap is direct is judged in the zone of the magnetic cell, which is twice as large as the crystal's primitive cell and folds its bands.", "Spin–orbit coupling, which is left out, splits a partly filled f shell, and may change this gap markedly.", "The remaining notes are on the crystal's structure and ground state.", "A partly filled 5f shell has several states in r²SCAN, and a calculation can end in one that is up to 0.1 eV per atom above the lowest, with another gap and another ranking of the magnetic orders.", "r²SCAN puts the filled 5f levels of plutonium too high and the empty ones too low, so the real gap may be much wider than r²SCAN's, as it was by 1.5 to 2 eV in our tests of three dioxides.", "r²SCAN can choose the wrong magnetic order, or give one to a crystal that really has none."], "caution": "The crystal's structure or ground state is in some doubt; see the notes after the results.", "values": {"band_gap_eV": 2.14, "gap_type": "direct", "least_direct_gap_eV": 2.14, "band_gap_with_spin_orbit_eV": null}, "structure": {"cell": {"a": 7.181, "b": 7.191, "c": 7.15}, "sites": [["La", "2a", 0, 0, 0], ["Y", "4l", 0, 0.5, 0.2442], ["Pu", "2d", 0, 0, 0.5], ["O", "4g", 0.3178, 0, 0], ["O", "4h", 0.2786, 0, 0.5], ["O", "8n", 0, 0.1866, 0.291]], "relaxed_in": "r²SCAN", "starting_structure": "a calculated one from the Alexandria database"}, "ground_state": {"method": "r²SCAN", "program": "dft", "energy_above_hull_meV_per_atom": 105, "band_gap_eV": 1.13, "band_gap_with_spin_orbit_eV": 0.85, "magnetic_order": "antiferromagnetic"}, "notes_on_the_results": {"notes": ["HSE06 with spin–orbit coupling isn't set up here for magnets. The change that the coupling makes in r²SCAN would leave a gap of 1.86 eV, but what it does to this partly filled shell there needn't hold in HSE06.", "The remaining notes are on the crystal's structure and ground state.", "The ground state's moments on plutonium are the spins alone, without the orbital moments that spin–orbit coupling brings. The real moments on plutonium, and their order, may be quite different, or they may vanish."]}, "run_times": {"this_property": ["HSE06 single point with band energies, 2 runs (24 atoms, 16 k-points, bands at 6 k-points, spin-polarised): 7.9 to 12 min each on 16 vCPUs (Intel Xeon).", "PBEsol+U single point, 2 runs (24 atoms, 8 k-points, spin-polarised): 32 to 35 s each on 4 vCPUs (Intel Xeon).", "PBEsol+U search for the lowest filling of the orbitals (24 atoms, 8 k-points, spin-polarised, light settings): 82 s on 4 vCPUs (Intel Xeon).", "Together these used 5.4 vCPU-hours."]}}